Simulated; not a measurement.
{"material": "amorphous Mo₆₃Si₃₇", "nominal_atomic_percent": {"Mo": 63.0, "Si": 37.0}, "how_its_cells_were_made": "The learned potential PET-MAD-S 1.6 cooled 6 melts of about 100 atoms (starting temperature 2300 to 2600 K) at 26 to 29 K/ps, with its pressure corrected to DFT's, to 45% of their starting temperature, and then to 300 K in a few ps. VASP, in r²SCAN at one k-point, without spin, then relaxed each glass's atoms and volume at 0 K. So fast a quench leaves more disorder than a real glass has, and the composition may really crystallise or unmix.", "cell": "Number 2 of 6. One cell's values scatter about the glass's.", "atoms_in_the_cell": {"Mo": 63, "Si": 37}, "structure": {"method": "A learned potential's quench, relaxed in r²SCAN by VASP.", "cubic_cell_side_angstrom": 11.395, "positions_angstrom": {"Mo": [[2.63, 5.55, 6.16], [8.88, 7.09, 4.59], [0.91, 6.28, 0.12], [8.51, 9.03, 11.21], [2.47, 2.02, 0.36], [9.54, 4.53, 5.07], [0.5, 4.25, 7.12], [5.66, 7.61, 9.14], [8.14, 9.19, 8.64], [7.74, 6.54, 7.78], [8.04, 4.53, 0.63], [5.66, 5.33, 2.71], [1.32, 4.01, 1.93], [1.28, 9.7, 6.33], [3.05, 5.73, 8.96], [7.76, 6.98, 1.66], [0.95, 7.35, 7.39], [2.13, 2.72, 5.12], [5.54, 8.4, 0.99], [6.73, 1.06, 10.07], [1.48, 1.19, 7.3], [3.43, 6.23, 1.8], [0.06, 6.91, 4.94], [3.68, 2.72, 2.72], [5.6, 9.88, 3.61], [8.22, 9.74, 4.53], [5.48, 2.89, 0.88], [1.38, 9.73, 3.58], [9.78, 2.78, 2.45], [0.96, 3.34, 9.88], [10.2, 7.49, 9.39], [8.68, 3.83, 7.6], [6.72, 3.0, 3.33], [4.01, 9.68, 10.26], [5.52, 10.74, 8.04], [2.02, 8.75, 1.0], [1.14, 1.43, 2.89], [3.27, 0.27, 4.42], [10.25, 0.02, 3.36], [4.44, 3.33, 9.87], [9.62, 11.32, 0.73], [3.39, 1.13, 9.03], [7.7, 0.56, 2.94], [3.37, 10.97, 1.78], [0.28, 0.6, 9.81], [5.51, 5.47, 11.29], [8.05, 1.28, 7.76], [10.41, 5.7, 2.52], [6.47, 8.27, 6.29], [10.72, 2.32, 5.44], [5.73, 2.65, 7.7], [6.3, 11.07, 0.96], [10.18, 11.15, 6.87], [10.39, 8.63, 2.27], [6.93, 5.38, 5.48], [1.65, 8.36, 9.69], [6.18, 0.68, 5.36], [4.51, 6.77, 4.72], [9.61, 4.97, 9.66], [9.35, 2.33, 10.36], [3.7, 8.14, 7.4], [4.77, 3.68, 5.38], [9.74, 8.46, 6.76]], "Si": [[11.08, 9.08, 11.23], [2.82, 10.36, 8.14], [7.9, 9.52, 2.13], [2.39, 7.89, 5.12], [0.49, 4.45, 4.32], [10.62, 4.21, 0.45], [3.63, 8.51, 2.98], [3.04, 4.86, 3.78], [10.64, 2.24, 8.12], [10.64, 9.34, 4.7], [0.57, 10.82, 1.46], [2.14, 10.97, 10.9], [2.92, 4.56, 0.01], [5.11, 5.94, 7.2], [9.28, 11.22, 9.61], [8.14, 4.97, 3.12], [4.47, 0.78, 11.19], [3.05, 3.42, 7.61], [11.25, 9.65, 8.51], [7.6, 10.51, 6.68], [3.65, 7.26, 10.89], [9.83, 6.8, 0.34], [0.59, 5.75, 9.15], [6.62, 7.6, 3.76], [8.69, 0.9, 5.19], [4.0, 1.23, 6.57], [7.83, 1.97, 0.9], [7.7, 6.62, 10.38], [4.41, 9.95, 5.84], [7.08, 3.69, 9.72], [10.13, 6.0, 7.11], [1.15, 7.02, 2.66], [6.39, 9.84, 10.22], [11.37, 1.89, 0.62], [5.23, 0.91, 2.97], [0.76, 0.33, 5.07], [7.33, 2.9, 5.76]]}}, "density": {"method": "The volume that VASP's r²SCAN gave after the learned potential's quench.", "known_error": "Against 31 measured amorphous metals it was 3% high on average, and its root-mean-square error in a change was 9%.", "g_per_cm3": 7.95}, "resistivity": {"method": "Calculated by the Kubo–Greenwood formula, in r²SCAN without spin, by our plane-wave PAW DFT code, at 500 eV on a shifted 3×3×3 mesh. The formula's delta function is broadened to a half-width of 0.1 eV at 1/e of its height. The conductivity is averaged over the axes. The structure is VASP's relaxed one, with no thermal motion, so the temperature enters only by the Fermi function. Spin–orbit coupling, localisation beyond the cell, and a real sample's impurities, voids and surfaces are left out.", "known_error": "It narrowly missed our bar on 93 measured amorphous metals with under 40% of Mn, Fe and Co. It was about 10% low on average, and the root-mean-square error of the logarithm was 26% (32% among films), against 53% for one constant. By a split made afterwards, the 71 that are based on transition metals give 21% against 28%, with 83% of clearly different pairs in the right order, where our bar is 85%. All ten that measure over 300 µΩ cm came out at 0.4 to 0.7 of that. Only one of the 93 held nitrogen, and none was a boride or phosphide of an early transition metal.", "at_300_k_microohm_cm": 149.0, "at_other_broadenings_microohm_cm": {"0.05 eV": 138.0, "0.2 eV": 153.0, "0.4 eV": 151.0}, "notes_on_the_results": {"cautions": ["Among the checked alloys that were calculated at 100 to 200 µΩ cm, one constant did as well as this method (22%), so a small difference from another such alloy may not be real."]}}, "density_of_states": {"method": "Our sums over the same levels, in r²SCAN without spin, by our plane-wave PAW DFT code, each broadened by exp(−x²/s²) with s = 0.15 eV, and counting both spins.", "known_error": "It wasn't checked against measurements. A measured Sommerfeld coefficient is larger than the bare one, by the electrons' coupling to vibrations and spins.", "at_the_fermi_level_per_ev_and_atom": 0.62}, "run_times": ["r²SCAN ground state and Kubo–Greenwood sums in our DFT code (100 atoms): 194 s on 16 vCPUs (AMD EPYC)."]}